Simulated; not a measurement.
{"series": "A free film of a compound in the phase α-PbO₂-type (Pbcn) with (100) faces, 4 layers of cations thick, at its crystal's own lattice, bare", "what_changes": "the compound", "about": "These values are gathered from the members' own records, and the series may have further members that aren't given here. A pair of members is compared in the methods that have both. The methods disagree on it if two put it in opposite orders, each by more than any stated margin, and it's otherwise too close to tell if one is within that margin. Signs are counted likewise. A percentage is null where the mean size is within the margin. Agreement between methods doesn't show that they're right.", "quantities": [{"quantity": "the mean surface energy of its two faces, in J/m²", "methods_and_checks": ["Single points, in VASP unless another code is named, on r²SCAN+rVV10 structures that the learned potential PET-MAD searched, at 0 K with static nuclei. One-shot HSE06 is HSE06's energy and levels on r²SCAN+rVV10's orbitals, without self-consistency. r²SCAN+rVV10's bare surface energies, as means over Wulff shapes, against 17 measured on oxides, nearly all by calorimetry on powders: 28% off on average (our mark is 25%), and 7 are too large in size; the changes between them are 79% off (mark 50%), and 37 of 49 go the right way. This missed our marks. The measurements disagree too: monoclinic ZrO2 has 3.45 J/m² by its heat of solution (Radha et al., 2009), and 1.93 by that of adsorbing water (Drazin and Castro, 2015). r²SCAN+rVV10's shifts of the outer atoms, against 18 from diffraction on TiO2, Al2O3, MgO and ZnO: 64% off on average (our mark is 40%), and 12 are too large in size; 16 of 18 have the right sign. This missed our marks. A search with twice the effort, from another seed, found a lower form, by over 0.02 J/m², in 0 of 40 bare films that keep their phase. The largest gain was 0.00 J/m², or 0% of their mean surface energy. The records give the forms so found, but a film with no such start may have missed as much."], "members": [{"member": "TiO2", "r²SCAN+rVV10": 1.711, "r²SCAN": 1.468, "PBEsol": 1.289, "LDA": 1.502, "one-shot HSE06": 1.271, "HSE06": 1.277}, {"member": "SnO2", "r²SCAN+rVV10": 2.145, "r²SCAN": 1.918, "PBEsol": 1.72, "LDA": 1.942, "one-shot HSE06": 1.797}, {"member": "GeO2", "r²SCAN+rVV10": 2.097, "r²SCAN": 1.813, "PBEsol": 1.631, "LDA": 1.915, "one-shot HSE06": 1.64}], "agreement": {"margin": 0.02, "all methods": {"on_each_member's_sign": {"agree": 3, "disagree": 0}, "on_each_pair's_order": {"agree": 3, "disagree": 0}}, "r²SCAN against r²SCAN+rVV10": {"on_each_member's_sign": {"agree": 3, "disagree": 0}, "on_each_pair's_order": {"agree": 3, "disagree": 0}, "mean_difference": -0.251, "mean_absolute_difference_as_percent_of_the_mean_size": 12.7, "mean_absolute_difference_in_changes_between_members_as_percent_of_their_mean_size": 13.1}, "PBEsol against r²SCAN+rVV10": {"on_each_member's_sign": {"agree": 3, "disagree": 0}, "on_each_pair's_order": {"agree": 3, "disagree": 0}, "mean_difference": -0.438, "mean_absolute_difference_as_percent_of_the_mean_size": 22.1, "mean_absolute_difference_in_changes_between_members_as_percent_of_their_mean_size": 10.1}, "LDA against r²SCAN+rVV10": {"on_each_member's_sign": {"agree": 3, "disagree": 0}, "on_each_pair's_order": {"agree": 3, "disagree": 0}, "mean_difference": -0.198, "mean_absolute_difference_as_percent_of_the_mean_size": 10.0, "mean_absolute_difference_in_changes_between_members_as_percent_of_their_mean_size": 6.2}, "one-shot HSE06 against r²SCAN+rVV10": {"on_each_member's_sign": {"agree": 3, "disagree": 0}, "on_each_pair's_order": {"agree": 3, "disagree": 0}, "mean_difference": -0.415, "mean_absolute_difference_as_percent_of_the_mean_size": 20.9, "mean_absolute_difference_in_changes_between_members_as_percent_of_their_mean_size": 25.1}}}, {"quantity": "the film's energy over the compound's usual crystal, in meV per cation", "methods_and_checks": ["Single points, in VASP unless another code is named, on r²SCAN+rVV10 structures that the learned potential PET-MAD searched, at 0 K with static nuclei. One-shot HSE06 is HSE06's energy and levels on r²SCAN+rVV10's orbitals, without self-consistency. r²SCAN+rVV10's bare surface energies, as means over Wulff shapes, against 17 measured on oxides, nearly all by calorimetry on powders: 28% off on average (our mark is 25%), and 7 are too large in size; the changes between them are 79% off (mark 50%), and 37 of 49 go the right way. This missed our marks. The measurements disagree too: monoclinic ZrO2 has 3.45 J/m² by its heat of solution (Radha et al., 2009), and 1.93 by that of adsorbing water (Drazin and Castro, 2015). r²SCAN+rVV10's shifts of the outer atoms, against 18 from diffraction on TiO2, Al2O3, MgO and ZnO: 64% off on average (our mark is 40%), and 12 are too large in size; 16 of 18 have the right sign. This missed our marks. A search with twice the effort, from another seed, found a lower form, by over 0.02 J/m², in 0 of 40 bare films that keep their phase. The largest gain was 0.00 J/m², or 0% of their mean surface energy. The records give the forms so found, but a film with no such start may have missed as much."], "members": [{"member": "TiO2", "r²SCAN+rVV10": 690.6, "r²SCAN": 595.5, "PBEsol": 517.0, "LDA": 601.1, "one-shot HSE06": 524.0, "HSE06": 528.4}, {"member": "SnO2", "r²SCAN+rVV10": 1044.2, "r²SCAN": 947.2, "PBEsol": 846.7, "LDA": 944.7, "one-shot HSE06": 900.0}, {"member": "GeO2", "r²SCAN+rVV10": 931.2, "r²SCAN": 827.5, "PBEsol": 744.8, "LDA": 850.5, "one-shot HSE06": 765.2}], "agreement": {"margin": 3.0, "all methods": {"on_each_member's_sign": {"agree": 3, "disagree": 0}, "on_each_pair's_order": {"agree": 3, "disagree": 0}}, "r²SCAN against r²SCAN+rVV10": {"on_each_member's_sign": {"agree": 3, "disagree": 0}, "on_each_pair's_order": {"agree": 3, "disagree": 0}, "mean_difference": -98.6, "mean_absolute_difference_as_percent_of_the_mean_size": 11.1, "mean_absolute_difference_in_changes_between_members_as_percent_of_their_mean_size": 2.4}, "PBEsol against r²SCAN+rVV10": {"on_each_member's_sign": {"agree": 3, "disagree": 0}, "on_each_pair's_order": {"agree": 3, "disagree": 0}, "mean_difference": -186.0, "mean_absolute_difference_as_percent_of_the_mean_size": 20.9, "mean_absolute_difference_in_changes_between_members_as_percent_of_their_mean_size": 6.8}, "LDA against r²SCAN+rVV10": {"on_each_member's_sign": {"agree": 3, "disagree": 0}, "on_each_pair's_order": {"agree": 3, "disagree": 0}, "mean_difference": -89.9, "mean_absolute_difference_as_percent_of_the_mean_size": 10.1, "mean_absolute_difference_in_changes_between_members_as_percent_of_their_mean_size": 5.3}, "one-shot HSE06 against r²SCAN+rVV10": {"on_each_member's_sign": {"agree": 3, "disagree": 0}, "on_each_pair's_order": {"agree": 3, "disagree": 0}, "mean_difference": -159.0, "mean_absolute_difference_as_percent_of_the_mean_size": 17.9, "mean_absolute_difference_in_changes_between_members_as_percent_of_their_mean_size": 6.3}}}, {"quantity": "the film's gap, in eV", "methods_and_checks": ["Single points, in VASP unless another code is named, on r²SCAN+rVV10 structures that the learned potential PET-MAD searched, at 0 K with static nuclei. One-shot HSE06 is HSE06's energy and levels on r²SCAN+rVV10's orbitals, without self-consistency. The crystals' ionisation energies in HSE06, one-shot or self-consistent, against 9 from photoemission on oxides and GaN: 7% off on average (our mark is 10%), and 3 are too large in size; the changes between them are 71% off (mark 50%), and 24 of 27 go the right way. This missed our marks. A search with twice the effort, from another seed, found a lower form, by over 0.02 J/m², in 0 of 40 bare films that keep their phase. The largest gain was 0.00 J/m², or 0% of their mean surface energy. The records give the forms so found, but a film with no such start may have missed as much. One-shot gaps are wider than self-consistent ones by 10% in TiO2, 32% in CeO2, and within 5% of them in our other compounds that had both."], "members": [{"member": "TiO2", "r²SCAN+rVV10": 2.85, "one-shot HSE06": 4.43, "HSE06": 4.04}, {"member": "SnO2", "r²SCAN+rVV10": 1.75, "one-shot HSE06": 2.78}, {"member": "GeO2", "r²SCAN+rVV10": 2.46, "one-shot HSE06": 3.64}], "agreement": {"margin": 0.05, "all methods": {"on_each_member's_sign": {"agree": 3, "disagree": 0}, "on_each_pair's_order": {"agree": 3, "disagree": 0}}, "one-shot HSE06 against r²SCAN+rVV10": {"on_each_member's_sign": {"agree": 3, "disagree": 0}, "on_each_pair's_order": {"agree": 3, "disagree": 0}, "mean_difference": 1.26, "mean_absolute_difference_as_percent_of_the_mean_size": 53.7, "mean_absolute_difference_in_changes_between_members_as_percent_of_their_mean_size": 50.0}}}, {"quantity": "the crystal's ionisation energy through the film's faces, as their mean, in eV", "methods_and_checks": ["Single points, in VASP unless another code is named, on r²SCAN+rVV10 structures that the learned potential PET-MAD searched, at 0 K with static nuclei. One-shot HSE06 is HSE06's energy and levels on r²SCAN+rVV10's orbitals, without self-consistency. The crystals' ionisation energies in HSE06, one-shot or self-consistent, against 9 from photoemission on oxides and GaN: 7% off on average (our mark is 10%), and 3 are too large in size; the changes between them are 71% off (mark 50%), and 24 of 27 go the right way. This missed our marks. A search with twice the effort, from another seed, found a lower form, by over 0.02 J/m², in 0 of 40 bare films that keep their phase. The largest gain was 0.00 J/m², or 0% of their mean surface energy. The records give the forms so found, but a film with no such start may have missed as much. One-shot gaps are wider than self-consistent ones by 10% in TiO2, 32% in CeO2, and within 5% of them in our other compounds that had both."], "members": [{"member": "TiO2", "r²SCAN+rVV10": 8.19, "one-shot HSE06": 8.86, "HSE06": 8.94}, {"member": "SnO2", "r²SCAN+rVV10": 8.95, "one-shot HSE06": 9.8}, {"member": "GeO2", "r²SCAN+rVV10": 9.24, "one-shot HSE06": 10.08}], "agreement": {"margin": 0.05, "all methods": {"on_each_member's_sign": {"agree": 3, "disagree": 0}, "on_each_pair's_order": {"agree": 3, "disagree": 0}}, "one-shot HSE06 against r²SCAN+rVV10": {"on_each_member's_sign": {"agree": 3, "disagree": 0}, "on_each_pair's_order": {"agree": 3, "disagree": 0}, "mean_difference": 0.787, "mean_absolute_difference_as_percent_of_the_mean_size": 8.9, "mean_absolute_difference_in_changes_between_members_as_percent_of_their_mean_size": 17.1}}}, {"quantity": "the mean surface stress, in N/m", "methods_and_checks": ["Single points, in VASP unless another code is named, on r²SCAN+rVV10 structures that the learned potential PET-MAD searched, at 0 K with static nuclei. One-shot HSE06 is HSE06's energy and levels on r²SCAN+rVV10's orbitals, without self-consistency. It hasn't been checked against measurements. A search with twice the effort, from another seed, found a lower form, by over 0.02 J/m², in 0 of 40 bare films that keep their phase. The largest gain was 0.00 J/m², or 0% of their mean surface energy. The records give the forms so found, but a film with no such start may have missed as much."], "members": [{"member": "TiO2", "r²SCAN+rVV10": -3.6}, {"member": "SnO2", "r²SCAN+rVV10": -1.88}, {"member": "GeO2", "r²SCAN+rVV10": -3.1}]}]}